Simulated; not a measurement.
{"formula": "Sr3Zn2Si4", "space_group": "C2/m", "property": "electric field gradients and quadrupole couplings", "method": {"name": "r²SCAN", "program": "dft", "known_error": "In our tests on 74 crystals, 83 quadrupole couplings of various elements lay typically 10% from the measured ones, and within 25% four times in five, though small ones can be far off."}, "notes": ["The gradients are for atoms at rest. Vzz is the tensor's principal value of largest size. A coupling is the size of eQVzz/h, for the isotope's tabulated quadrupole moment Q (Stone, IAEA, INDC(NDS)-0833, 2021). A site's number counts its element's sites in the structure's order."], "caution": "Some of these results are doubtful; see the notes after them.", "values": {"sites": {"Sr1": {"Vzz_1e21_V_per_m2": 0.78, "asymmetry": 0.08, "isotope": "87Sr", "quadrupole_coupling_size_MHz": 5.76, "highest_NQR_line_MHz": 0.96}, "Sr2": {"Vzz_1e21_V_per_m2": 0.48, "asymmetry": 0.84, "isotope": "87Sr", "quadrupole_coupling_size_MHz": 3.52, "highest_NQR_line_MHz": 0.551}, "Zn": {"Vzz_1e21_V_per_m2": 8.32, "asymmetry": 0.21, "Vzz_axis": "at 89° to its shortest bond (to Si)", "isotope": "67Zn", "quadrupole_coupling_size_MHz": 24.5, "highest_NQR_line_MHz": 7.3}, "Si1": {"Vzz_1e21_V_per_m2": 1.99, "asymmetry": 0.35}, "Si2": {"Vzz_1e21_V_per_m2": 3.52, "asymmetry": 0.32}}}, "structure": {"cell": {"a": 11.753, "b": 4.204, "c": 8.55, "beta": 94.7}, "sites": [["Sr", "2a", 0, 0, 0], ["Sr", "4i", 0.3373, 0, 0.3307], ["Zn", "4i", 0.3879, 0, 0.7167], ["Si", "4i", 0.0579, 0, 0.3902], ["Si", "4i", 0.281, 0, 0.9447]], "relaxed_in": "r²SCAN", "starting_structure": "a calculated one from the Alexandria database"}, "ground_state": {"method": "r²SCAN", "program": "dft", "energy_above_hull_meV_per_atom": 0, "magnetic_order": "none"}, "notes_on_the_results": {"notes": ["At Sr1, Sr2, Si1 and Si2, a coarser mesh of k-points may change the gradient by up to a quarter, or by 0.04 × 10²¹ V/m² where it is small.", "Where the asymmetry is near 1, Vzz's sign and axis say little."]}, "run_times": {"this_property": ["r²SCAN single point with electric field gradients, 2 runs (9 atoms): 16 s (960 k-points) and 28 s (1,920 k-points) on 16 vCPUs (AMD EPYC)."]}}